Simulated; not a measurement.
{"formula": "Cu2Al3", "space_group": "P-3m1", "property": "electron–phonon coupling and superconductivity", "method": {"name": "Harmonic phonons and their coupling to the electrons by linear response in r²SCAN, without spin–orbit coupling, and then the isotropic Eliashberg equations, with an assumed μ* of 0.13, the conventional value (arXiv:cond-mat/9604124), which we take at the phonons' root mean square energy", "program": "our DFT code", "known_error": "In our tests on 39 superconductors it gave 0.3 to 5.5 times the measured transition temperature, and typically 1.3 times, on 20 its λ was typically 1.5 times the value inferred from experiment, and a few metals that hardly superconduct, or don't, got transitions of up to 12 K."}, "notes": ["The mesh of phonons stands for a supercell 12 Å wide. The electrons' smearing of 0.4 eV, with which the phonons were calculated, can hide a weak charge-density wave. For the sums over the Fermi surface, the phonons and their coupling were interpolated onto a much denser mesh.", "A transition temperature of zero means that none was found down to 0.1 K."], "caution": "Some of these results are doubtful; see the notes after them.", "structure": {"cell": {"a": 4.1, "c": 4.995}, "sites": [["Cu", "2d", "1/3", "2/3", 0.1602], ["Al", "1a", 0, 0, 0], ["Al", "2d", "1/3", "2/3", 0.6501]], "relaxed_in": "r²SCAN", "starting_structure": "a calculated one from the Materials Project"}, "values": {"electron_phonon_coupling_lambda": 0.23, "lambda_by_the_element_that_moves": {"Cu": 0.1, "Al": 0.13}, "three_lowest_branches_share_of_lambda_percent": 31, "most_strongly_coupled_share_of_the_zone_that_gives_half_of_lambda_percent": 41, "superconducting_temperature_K": 0.0, "superconducting_temperature_at_other_mu_star_K": {"0.10": 0, "0.16": 0}, "superconducting_temperature_anisotropic_K": 0.0, "sommerfeld_coefficient_with_phonon_enhancement_mJ_per_K2_per_mol_of_formula_units": 2.8, "states_of_both_spins_at_fermi_level_per_eV_per_atom": 0.19, "plasma_energy_eV": 6.2, "root_mean_square_fermi_speed_1e6_m_per_s": 1.06, "coupling_weighted_logarithmic_mean_phonon_energy_meV": 22, "coupling_weighted_root_mean_square_phonon_energy_meV": 28, "lambda_times_mean_square_phonon_energy_meV2": 170, "phonon_energy_below_which_half_of_lambda_lies_meV": 23, "highest_phonon_energy_meV": 46}, "ground_state": {"method": "r²SCAN", "program": "our DFT code", "energy_above_hull_meV_per_atom": 29, "magnetic_order": "none"}, "repeats": [{"of": "Eliashberg theory", "report": ["Superconductivity: VASP repeated it on the same r²SCAN crystal, by moving atoms in a supercell of 135 atoms, 12.3 Å wide, and worked out the matrix elements between 600 points of the Fermi surface. Our own sum over them gives λ = 0.22, with 0.19 states per eV per atom at VASP's Fermi level. The phonons that couple have a logarithmic mean of 22.0 meV and a root mean square of 27.7 meV, so λ⟨ω²⟩ = 172 meV². By McMillan's formula with μ* = 0.13, that leaves no transition above 0.2 K. On VASP's own bands, γ is then 2.72 mJ/(mol K²). The anisotropic equations weren't repeated. A soft phonon that lies between the supercell's own wavevectors can be missed, which puts λ too low.", "VASP took the crystal as our DFT code had relaxed it, so that structure is unchecked. VASP's values come from a supercell of 135 atoms, 12.3 Å wide, with phonons that are interpolated plainly. The repeat's λ is our own sum over VASP's matrix elements."]}], "notes_on_the_results": {"notes": ["With an eighth of the points on the mesh for the Fermi surface, λ comes out 2% lower. The full mesh's density of states is within 3% of the converged one. The phonons' own mesh wasn't refined. At q = (0.5, 0, 0) and q = (0.5, 0, 0.5) in the reciprocal axes of the cell that is given, where a distortion would double the primitive cell, the phonons are merely interpolated, so an instability there could be missed."]}, "run_times": {"this_property": ["Our DFT code, r²SCAN single point, 2 runs (5 atoms): 4 s (144 k-points) and 8 s (1,152 k-points) on 4 vCPUs (Intel Xeon).", "Our DFT code, r²SCAN relaxation (5 atoms, 486 k-points, 4 steps): 10 s on 4 vCPUs (AMD EPYC).", "Our DFT code, r²SCAN DFPT electron–phonon coupling with its ground state, Boltzmann resistivity and Eliashberg equations (5 atoms, 486 k-points, 18-point q-mesh, 9,216-point fine k- and q-mesh): 18 min on 16 vCPUs (AMD EPYC).", "Together these used 4.7 vCPU-hours."]}}